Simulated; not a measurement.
{"formula": "La2W2C3", "space_group": "C2/m", "property": "electric field gradients and quadrupole couplings", "method": {"name": "r²SCAN", "program": "dft", "known_error": "In our tests on 74 crystals, 83 quadrupole couplings of various elements lay typically 10% from the measured ones, and within 25% four times in five, though small ones can be far off."}, "notes": ["The gradients are for atoms at rest. Vzz is the tensor's principal value of largest size. A coupling is the size of eQVzz/h, for the isotope's tabulated quadrupole moment Q (Stone, IAEA, INDC(NDS)-0833, 2021). A site's number counts its element's sites in the structure's order.", "Spin–orbit coupling is left out, which can move the gradients at and beside W. In our tests it moved some heavy elements' by next to nothing, and Bi's in Bi₂Se₃ by over half.", "We haven't compared a gradient at W with measurement, so the known error doesn't cover it."], "caution": "Some of these results are doubtful; see the notes after them.", "structure": {"cell": {"a": 12.561, "b": 3.439, "c": 6.021, "beta": 117.32}, "sites": [["La", "4i", 0.3959, 0, 0.1977], ["W", "4i", 0.16, 0, 0.3194], ["C", "2a", 0, 0, 0], ["C", "4i", 0.2549, 0, 0.7213]], "relaxed_in": "r²SCAN", "starting_structure": "a calculated one, made by putting other elements into a structure from the Materials Project or the Crystallography Open Database and relaxing it with the learned potential PET-OMat"}, "values": {"sites": {"La": {"Vzz_1e21_V_per_m2": -17.0, "asymmetry": 0.36, "Vzz_axis": "at 78° to its shortest bond (to C)", "isotope": "139La", "quadrupole_coupling_size_MHz": 84.8, "highest_NQR_line_MHz": 17.9}, "W": {"Vzz_1e21_V_per_m2": -47.4, "asymmetry": 0.31}, "C1": {"Vzz_1e21_V_per_m2": -3.24, "asymmetry": 0.07}, "C2": {"Vzz_1e21_V_per_m2": 0.32, "asymmetry": 0.88}}}, "ground_state": {"method": "r²SCAN", "program": "dft", "energy_above_hull_meV_per_atom": 24, "magnetic_order": "none"}, "notes_on_the_results": {"notes": ["At W, C1 and C2, a coarser mesh of k-points may change the gradient by up to a quarter, or by 0.04 × 10²¹ V/m² where it is small.", "Where the asymmetry is near 1, Vzz's sign and axis say little.", "The remaining notes are on the crystal's structure and ground state.", "The crystal lies 24 meV per atom above another structure of this formula, one built by analogy with a form of Pr₂Mo₂C₃, in space group P2_1/c."]}, "run_times": {"this_property": ["r²SCAN single point with electric field gradients, 2 runs (7 atoms): 14 s (1,728 k-points) and 24 s (3,645 k-points) on 16 vCPUs."]}}